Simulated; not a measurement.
{"formula": "La2SF4", "space_group": "R-3m", "property": "band gap under pressure", "method": {"name": "r²SCAN, from cells of slightly less and more volume with the shape and atoms relaxed, at 0 K", "program": "dft", "known_error": "In our tests of r²SCAN on nine mostly stiff crystals without moments, the gap's dE/d ln V was on average 1.0 eV from the measured one and its dE/dP 7 meV per GPa, though a soft crystal's error per GPa can be many times that."}, "notes": ["The remaining notes are on the crystal's structure and ground state.", "The gap of a halide in r²SCAN is typically 25 to 35% too narrow, by our tests."], "values": {"gap_slope_with_pressure_meV_per_GPa": 48.1, "gap_slope_with_log_volume_eV": -4.93, "least_direct_gap_slope_with_log_volume_eV": -4.93, "hydrostatic_bulk_modulus_GPa": 103}, "structure": {"cell": {"a": 4.16, "c": 22.676}, "sites": [["La", "6c", 0, 0, 0.2455], ["S", "3a", 0, 0, 0], ["F", "6c", 0, 0, 0.1386], ["F", "6c", 0, 0, 0.429]], "relaxed_in": "r²SCAN", "starting_structure": "a calculated one, made by putting other elements into a structure from the Materials Project or the Crystallography Open Database and relaxing it with the learned potential PET-OMat"}, "ground_state": {"method": "r²SCAN", "program": "dft", "energy_above_hull_meV_per_atom": 0, "band_gap_eV": 3.9, "magnetic_order": "none"}, "notes_on_the_results": {"notes": ["With 2% less and more volume (steps of 0.02 in ln V), and the shape and atoms relaxed, the pressure changes by +2.14 and −1.96 GPa, which is a bulk modulus of 103 GPa. Each 1% of volume changes a by 0.27% and c by 0.45%.", "The r²SCAN gap changes by +96 meV when squeezed and by −102 meV when stretched, so dE/d ln V is −4.93 eV and dE/dP is 48.1 meV per GPa.", "The gap stays direct, so the least direct gap has nearly the same slope."]}, "run_times": {"this_property": ["r²SCAN relaxation in a fixed cell, 5 runs (7 atoms, 392 k-points): from 13 s to 20 s (both of those: 4 steps) on 4 vCPUs (AMD EPYC), summing to 81 s.", "r²SCAN single point with band energies, 3 runs (7 atoms, 100 k-points, bands at 39 k-points): 6 to 8 s each on 4 vCPUs (AMD EPYC), summing to 22 s.", "Together these used 6.9 vCPU-minutes."]}}